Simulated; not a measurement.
{"formula": "C16H15N3O", "space_group": "P-1", "property": "orbital make-up of the electronic states", "method": {"name": "r²SCAN+rVV10, with Löwdin's projections of the states", "program": "our DFT code", "known_error": "In our tests on 61 crystals, our DFT code and VASP agreed within 0.05 eV on a centre and 1 point on a share nine times in ten, but another choice of orbitals often changes a share by 10 to 60% of itself, and typically moves a centre by 0.1 eV, or by 0.3 for an early metal's d and 0.7 for a metal's p."}, "notes": ["Our DFT code projects the states on free atoms' orbitals, made orthogonal by Löwdin's method, and our own script averages over energy, so counts and shares are approximate.", "A shell's centre is the mean energy of the middle 80% of its filled states, over all its element's atoms, and its marks are the means around their 10% and 90% points. Its count includes its share of the bonds, so a formally empty shell has one too.", "Energies are from the valence-band top, and states are counted down to −12 eV. A shell may have gaps between its marks, so its centre is a mean and needn't be a level. Weight in a distant band can pull a mark far out, and the centre too.", "The shares of the highest filled and the lowest empty state are means over any states that are degenerate with them. Those within 0.3 eV can differ, since a flatter band nearby can outweigh that state.", "The rest of the states lies in shells that aren't named, such as most elements' outer s, or in no orbital, as between the atoms.", "The remaining notes are on the crystal's structure and ground state.", "In a crystal of molecules, the gap in r²SCAN+rVV10 was typically 35 to 45% narrower than by G₀W₀ in our tests."], "caution": "Some of these results are doubtful; see the notes after them.", "structure": {"cell": {"a": 8.2, "b": 9.401, "c": 9.551, "alpha": 80.41, "beta": 66.36, "gamma": 74.91}, "sites": [["C", "2i", 0.0022, 0.1478, 0.3615], ["C", "2i", 0.0168, 0.2639, 0.7953], ["C", "2i", 0.0465, 0.7085, 0.692], ["C", "2i", 0.159, 0.1322, 0.8047], ["C", "2i", 0.1803, 0.0883, 0.9445], ["C", "2i", 0.1953, 0.1126, 0.3136], ["C", "2i", 0.2581, 0.2365, 0.2328], ["C", "2i", 0.2682, 0.0487, 0.6788], ["C", "2i", 0.3071, 0.9614, 0.9577], ["C", "2i", 0.3738, 0.4637, 0.3457], ["C", "2i", 0.3922, 0.9213, 0.6933], ["C", "2i", 0.3868, 0.4313, 0.7947], ["C", "2i", 0.4132, 0.8763, 0.8328], ["C", "2i", 0.4482, 0.2626, 0.1536], ["C", "2i", 0.4634, 0.5767, 0.3405], ["C", "2i", 0.4716, 0.3919, 0.2119], ["H", "2i", 0.0079, 0.2067, 0.5979], ["H", "2i", 0.09, 0.9239, 0.5745], ["H", "2i", 0.0947, 0.1523, 0.0428], ["H", "2i", 0.1101, 0.448, 0.1798], ["H", "2i", 0.1443, 0.6356, 0.3234], ["H", "2i", 0.1776, 0.6397, 0.6834], ["H", "2i", 0.2574, 0.0832, 0.5682], ["H", "2i", 0.2802, 0.0077, 0.3311], ["H", "2i", 0.2543, 0.4353, 0.4376], ["H", "2i", 0.278, 0.5829, 0.9669], ["H", "2i", 0.2817, 0.3682, 0.843], ["H", "2i", 0.3227, 0.9277, 0.0668], ["H", "2i", 0.4239, 0.6533, 0.4267], ["H", "2i", 0.4731, 0.8547, 0.5961], ["H", "2i", 0.4744, 0.2882, 0.0309], ["O", "2i", 0.0506, 0.6441, 0.1055], ["N", "2i", 0.0373, 0.7189, 0.3226], ["N", "2i", 0.1093, 0.3434, 0.2306], ["N", "2i", 0.3841, 0.5432, 0.8711]], "relaxed_in": "r²SCAN+rVV10", "starting_structure": "a measured one from the Crystallography Open Database"}, "values": {"filled_shells": {"C 2p": {"electrons_per_atom": 2.8, "centre_eV": -5.02, "lower_mark_eV": -9.5, "upper_mark_eV": -0.9}, "H 1s": {"electrons_per_atom": 0.6, "centre_eV": -6.83, "lower_mark_eV": -10.3, "upper_mark_eV": -4.0}, "O 2p": {"electrons_per_atom": 4.7, "centre_eV": -3.8, "lower_mark_eV": -7.6, "upper_mark_eV": -1.8}, "N 2p": {"electrons_per_atom": 3.7, "centre_eV": -6.13, "lower_mark_eV": -10.1, "upper_mark_eV": -1.5}}, "shares_within_0.3_eV_of_the_valence_band_top_percent": {"C 2p": 94, "H 1s": 3, "N 2p": 1, "the rest": 2}, "shares_within_0.3_eV_of_the_conduction_band_bottom_percent": {"C 2p": 76, "O 2p": 9, "N 2p": 9, "H 1s": 1, "the rest": 6}, "shares_of_the_highest_filled_state_percent": {"C 2p": 93, "N 2p": 3, "H 1s": 2, "O 2p": 1, "the rest": 1}, "shares_of_the_lowest_empty_state_percent": {"C 2p": 76, "N 2p": 8, "O 2p": 8, "H 1s": 1, "the rest": 6}}, "ground_state": {"method": "r²SCAN+rVV10", "program": "our DFT code", "energy_above_hull_meV_per_atom": 170, "magnetic_order": "none"}, "notes_on_the_results": {"notes": ["What a shell has below the lowest energy that is counted, as in the 2s bands of N, O and F, is left out, so its count can be short. That limit may run through a band here, so the marks and centres of H 1s and N 2p may depend on it."]}, "run_times": {"this_property": ["Our DFT code, r²SCAN+rVV10 single point with density of states (70 atoms, 36 k-points, 336-point k-mesh for the density of states): 2.7 min on 16 vCPUs (AMD EPYC)."]}}